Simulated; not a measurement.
{"formula": "Y2Mo4O15", "space_group": "P2_1/c", "property": "band gap", "method": {"name": "HSE06, without phonons or spin–orbit coupling, but for the values that name the coupling", "program": "dft", "known_error": "In our tests on 35 oxides of early transition metals to which it gave over 4 eV, HSE06's gap was always wider than the measured one, mostly an edge of absorption, by 1.0 eV on average."}, "notes": ["Coordinates of k are in the reciprocal axes of the conventional cell."], "structure": {"cell": {"a": 6.819, "b": 9.604, "c": 10.588, "beta": 105.27}, "sites": [["Y", "4e", 0.2891, 0.023, 0.7246], ["Mo", "4e", 0.1197, 0.0962, 0.1551], ["Mo", "4e", 0.4196, 0.7434, 0.9893], ["O", "2a", 0, 0, 0], ["O", "4e", 0.0523, 0.0292, 0.2913], ["O", "4e", 0.1107, 0.2227, 0.6461], ["O", "4e", 0.2558, 0.6352, 0.3843], ["O", "4e", 0.2815, 0.6528, 0.0821], ["O", "4e", 0.3768, 0.0567, 0.1812], ["O", "4e", 0.3801, 0.168, 0.9006], ["O", "4e", 0.4791, 0.1267, 0.604]], "relaxed_in": "r²SCAN", "starting_structure": "a measured one from the Crystallography Open Database"}, "values": {"band_gap_eV": 4.8, "gap_type": "indirect", "valence_top_at": "zone-boundary point k = (0.5, 0, 0)", "conduction_bottom_at": "Γ", "least_direct_gap_eV": 4.86, "least_direct_gap_at": "zone-boundary point k = (0.5, 0, 0)", "band_gap_with_spin_orbit_eV": 4.8}, "measured": ["The measured optical gap is about 3.5 eV, from a Tauc plot for an indirect gap, at an unstated temperature, by diffuse reflectance, on a powder, taken here to be of the form with space group P2_1/c (Wang et al., RSC Advances, 2021).", "A measured optical gap includes the effect of vibrations, which usually narrow it, by as much as 1 eV in the widest gaps. The exciton's binding lowers it too, and only some calculations include that. It can lie above a calculated one where the gap is indirect or forbidden, or where it is read from a Tauc plot, which depends on the kind of transition that is assumed.", "Measured: band gap 3.5 eV (monoclinic, powder, UV-vis diffuse reflectance)."], "ground_state": {"method": "r²SCAN", "program": "dft", "energy_above_hull_meV_per_atom": 0, "band_gap_eV": 3.76, "magnetic_order": "none"}, "notes_on_the_results": {"notes": ["Spin–orbit coupling doesn't change the gap in r²SCAN on this structure, and so is taken not to change HSE06's."]}, "run_times": {"this_property": ["HSE06 single point with band energies (42 atoms, 12 k-points, bands at 2 k-points): 6.7 min on 32 vCPUs (Intel Xeon).", "r²SCAN+SOC single point with band energies (42 atoms, 20 k-points, with a search for the band edges): 91 min on 16 vCPUs (AMD EPYC).", "Together these used 28 vCPU-hours.", "Of these, the runs added for a study of the band edges with spin–orbit coupling used 24 vCPU-hours."]}}